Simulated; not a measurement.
{"formula": "NpOCl", "space_group": "R-3m", "property": "refractive index and optical absorption", "method": {"name": "r²SCAN+rVV10 by independent particles, moved to HSE06's gap, without excitons, local fields, phonons or spin–orbit coupling", "program": "dft", "known_error": "We have no test on magnets, and in our tests on 54 other crystals with direct gaps over 1.2 eV, it missed the refractive index measured below the gap by 3% on average."}, "notes": ["Spin–orbit coupling, which is left out, splits a partly filled f shell, and may change the gap and this spectrum markedly.", "The onsets share the error of HSE06's gap. We have no test on such magnets, and in our tests on four magnetic dioxides of actinides HSE06 missed the measured gap by 0.3 eV on average.", "The remaining notes are on the crystal's structure and ground state.", "A partly filled 5f shell has several states in r²SCAN, and a calculation can end in one that is up to 0.1 eV per atom above the lowest, with another gap and another ranking of the magnetic orders.", "The ground state's moments on neptunium are the spins alone, without the orbital moments that spin–orbit coupling brings. The real moments on neptunium, and their order, may be quite different, or they may vanish.", "r²SCAN puts the filled 5f levels of neptunium too high and the empty ones too low, so the real gap may be much wider than r²SCAN's, as it was by 1.5 to 2 eV in our tests of three dioxides.", "With spin–orbit coupling a gap in r²SCAN+rVV10 is usually too narrow, so it needn't be nearer the real one than the gap without.", "r²SCAN+rVV10 can choose the wrong magnetic order, or give one to a crystal that really has none."], "caution": "Some of these results are doubtful; see the notes after them.", "structure": {"cell": {"a": 3.939, "c": 28.328}, "sites": [["Np", "6c", 0, 0, 0.2196], ["O", "6c", 0, 0, 0.1359], ["Cl", "6c", 0, 0, 0.3842]], "relaxed_in": "r²SCAN+rVV10", "starting_structure": "a calculated one from the Open Quantum Materials Database"}, "values": {"refractive_index_at_long_wavelengths": 2.13, "electronic_permittivity": 4.56, "refractive_index_at_589_nm": 2.34, "refractive_index_at_589_nm_by_polarisation": {"across c": 2.43, "along c": 2.15}, "birefringence_at_long_wavelengths": 0.163, "birefringence_at_589_nm": 0.346, "abbe_number": null, "onset_of_direct_absorption_at_1_per_μm_eV": 2.42, "onset_above_band_gap_eV": 0.1, "onset_of_direct_absorption_at_10_per_μm_eV": 2.52, "direct_absorption_at_589_nm_per_μm": 0, "efficiency_of_an_ideal_solar_cell_0.5_μm_thick_by_direct_absorption_percent": 13.3}, "ground_state": {"method": "r²SCAN+rVV10", "program": "dft", "energy_above_hull_meV_per_atom": 100, "magnetic_order": "antiferromagnetic"}, "notes_on_the_results": {"notes": ["Every transition is moved up by 1.31 eV, which makes the least direct gap 2.42 eV, as in HSE06. The band gap in HSE06 is 2.32 eV, and without phonons nothing is absorbed between the two.", "The transition across r²SCAN+rVV10's least direct gap is weak: its Kane energy 2|p|²/m is 0.13 eV, as a mean over polarisations (0.18 across c and 0.02 along c). That is summed over the 2 transitions within about 0.03 eV of the lowest. No transition at that point up to 3.0 eV higher has a mean Kane energy of 1 eV. But absorption is strong just above that gap, so the transition across the least direct gap doesn't describe the edge.", "Some polarisation reaches 1 per μm at 2.42 eV, and at 2.55 eV all of them do, a spread of 0.12 eV. By axis, it is first reached at 2.42 eV across c and 2.45 eV along c.", "Up to 9 eV, the mean ε₂, smoothed by 0.1 eV, has peaks of 2.6 at 2.8 eV, 2.5 at 3.3 eV and 1.7 at 5.0 eV.", "The mean index rises by 0.3436 from 656 to 486 nm, for an Abbe number of 3.9, which doesn't count, since the crystal absorbs at or near those wavelengths.", "Sunlight (AM1.5G) offers 8.6 mA/cm² above the band gap of 2.32 eV, of which a film 500 nm thick on a mirror, with no reflection at its front, absorbs 7.2 by direct transitions. With only the radiative loss of a perfect absorber with that gap, a film's efficiency would be 13.3%. That is as uncertain as the absorption near the edge.", "The shift exceeds the gap that it corrects, so the strength of the absorption near the edge is uncertain. Where that absorption is strong, the index is uncertain too, even at long wavelengths. In a magnet one shift for all transitions is crude, and those within an ion's own shell, which colour many such crystals, are missing. Its magnetic order, with its orbitals, has less symmetry than the given structure, and so adds to any difference between polarisations. Domains, or warmth, would average that part out. Local fields would lower the index and the absorption most for light polarised perpendicular to its layers. In our tests on four layered semiconductors, that index less the one within the layers was 0.2 to 0.6 too high, so a large birefringence may be half the real one, and a small one many times too small or of the wrong sign. With Np, spin–orbit coupling could lower the edge by anything from almost nothing to about 1.2 eV, and no value from this spectrum is corrected for that. If p, d or f levels of Np form a band edge, spin–orbit coupling mixes them, which can brighten a weak or forbidden transition, though not one that parity forbids, and can shrink the spread between polarisations. r²SCAN+rVV10 misplaces the f levels of Np, so the transitions from or to them are unreliable.", "The order of its spins splits polarisations that the given structure makes alike, so the spread of the onsets is unsure, and the birefringence may owe something to that order.", "The remaining notes are on the crystal's structure and ground state.", "The crystal lies 100 meV per atom above another structure of this formula, one built by analogy with a form of PuOCl, in space group P4/nmm.", "In its magnetic order, a distortion strains the crystal by up to 0.6% and shifts atoms by up to 0.04 Å, which is averaged out in the structure that is given."]}, "run_times": {"this_property": ["HSE06 single point with band energies, 2 runs (12 atoms, 36 k-points, bands at 7 k-points, spin-polarised): 6.7 to 8.7 min each on 16 vCPUs (Intel Xeon).", "PBEsol+U single point, 2 runs (12 atoms, 15 k-points, spin-polarised): 26 to 45 s each on 4 vCPUs (Intel Xeon).", "PBEsol+U search for the lowest filling of the orbitals (12 atoms, 15 k-points, spin-polarised, light settings): 39 s on 4 vCPUs (Intel Xeon).", "r²SCAN+rVV10 single point with independent-particle optics, 2 runs (12 atoms, 160 k-points, spin-polarised): 2.4 min (1 k-point for the optics, 66 empty bands) and 9.9 min (97 empty bands, k·p interpolation between the k-points) on 16 vCPUs (Intel Xeon).", "Together these used 7.5 vCPU-hours."]}}